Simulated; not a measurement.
{"formula": "PdAl", "space_group": "P2_13", "property": "lattice thermal conductivity", "of": {"temperature_K": 300}, "method": {"name": "the phonons' Boltzmann equation with three-phonon, four-phonon and isotope scattering but none by electrons, and wave-like tunnelling between branches, on forces from r²SCAN", "program": "Our DFT code, phono3py 4.13 and FourPhonon 1.3, with our own scripts for the force constants", "known_error": "In our test on six metals, against the lattice's part in published calculations that have the electrons' scattering, three came within 15% and three were about 2 to 4 times too high, and four carbides and nitrides that we checked for their high values were 4 to 9 times too high."}, "notes": ["The conductivity is a mean over directions, for the perfect lattice as it is at 0 K, whether or not that survives to this temperature.", "The force constants were fitted to the forces in 108 randomly displaced supercells, without the long-range forces of Born charges, which need a gap.", "In r²SCAN the crystal has no gap, or one of under 0.1 eV. Heat that electrons carry, which is most of a good metal's, is left out, and so is their scattering of phonons. In our test, InAs, InSb and black phosphorus, whose calculated gaps are under 0.1 eV, came within 13% of their measured conductivities. Cu, TiC and θ-TaN came within 15% of the lattice's part in published calculations that have that scattering, but W was 4 times as high. Al was about 2 to 3.5 times as high as published even without it.", "The strongest bonds set the cubic forces' share, which says little of a loosely held atom.", "The carriers' medians are weighted by the heat that each mode carries, and that of the free path needn't be the product of the other two. These medians follow whichever modes still carry the heat, so more scattering can raise them.", "Branches are counted from the lowest at each wavevector.", "The phonons' mesh has 1,331 wavevectors, and a listed mode's share of the heat is that of all its equivalent wavevectors together. The modes nearest Γ also stand for the longer waves that the mesh misses, so their shares, and those of the lowest frequencies, depend on the mesh.", "Tunnelling between branches is in the conductivity, and is left out of the shares of the heat and of the medians. Tunnelling isn't calculated again for any figure in grains, with one isotope or without four-phonon scattering.", "The grains' walls are taken to scatter every phonon.", "The heat capacity and the diffusivity too are the vibrations' alone.", "The supercells' electrons are smeared by 0.2 eV, which weakens any anomaly that comes from the Fermi surface.", "Wavevectors q are in the reciprocal axes of the conventional cell."], "caution": "Some of these results are doubtful; see the notes after them.", "values": {"conductivity_W_per_m_K": 7.6, "isotopically_pure_conductivity_W_per_m_K": 7.7, "conductivity_in_100_nm_grains_W_per_m_K": 4.6, "lattice_thermal_diffusivity_mm2_per_s": 2.9, "isochoric_heat_capacity_MJ_per_m3_K": 2.63, "heat_carriers": {"median_free_path_nm": 58, "median_speed_km_per_s": 2.9, "median_lifetime_ps": 16, "percent_of_heat_capacity_that_carries_half_the_heat": 0.86}, "frequency_below_which_heat_is_carried_cm-1": {"50%": 67, "90%": 108}, "percent_of_heat_by_frequency_cm-1": {"0 to 20": 5, "20 to 40": 15, "40 to 60": 24, "60 to 80": 21, "80 to 100": 18, "100 to 120": 9, "120 to 140": 2, "over 140": 5}, "percent_of_heat_by_branch": {"1": 28, "2": 26, "3": 37, "4": 3, "5": 1, "6": 0, "7 to 24": 6}, "modes_that_carry_the_most_heat": [{"branch": 3, "at": "q = (1/11, 1/11, 0)", "equivalent_wavevectors": 12, "frequency_cm-1": 50, "speed_km_per_s": 5.4, "lifetime_ps": 42, "percent_of_heat": 8.2}, {"branch": 3, "at": "q = (1/11, 0, 0)", "equivalent_wavevectors": 6, "frequency_cm-1": 36, "speed_km_per_s": 5.7, "lifetime_ps": 60, "percent_of_heat": 7.7}, {"branch": 3, "at": "q = (2/11, 1/11, 1/11)", "equivalent_wavevectors": 24, "frequency_cm-1": 82, "speed_km_per_s": 4.6, "lifetime_ps": 16, "percent_of_heat": 3.6}, {"branch": 1, "at": "q = (1/11, 0, 0)", "equivalent_wavevectors": 6, "frequency_cm-1": 18, "speed_km_per_s": 3.0, "lifetime_ps": 80, "percent_of_heat": 2.9}, {"branch": 3, "at": "q = (1/11, 1/11, 1/11)", "equivalent_wavevectors": 8, "frequency_cm-1": 60, "speed_km_per_s": 5.2, "lifetime_ps": 24, "percent_of_heat": 2.6}, {"branch": 2, "at": "q = (1/11, 0, 0)", "equivalent_wavevectors": 6, "frequency_cm-1": 19, "speed_km_per_s": 2.9, "lifetime_ps": 72, "percent_of_heat": 2.4}, {"branch": 3, "at": "q = (2/11, 0, 1/11)", "equivalent_wavevectors": 12, "frequency_cm-1": 76, "speed_km_per_s": 4.8, "lifetime_ps": 20, "percent_of_heat": 2.4}, {"branch": 3, "at": "q = (2/11, 1/11, 0)", "equivalent_wavevectors": 12, "frequency_cm-1": 76, "speed_km_per_s": 4.8, "lifetime_ps": 19, "percent_of_heat": 2.4}], "heat_capacity_weighted_anharmonic_linewidth_percent_of_frequency": 1.6, "cubic_forces_at_classical_thermal_displacements_percent_of_harmonic": 17, "four_phonon_percent_of_heat_carrying_phonons_scattering": 4, "tunnelling_percent_of_conductivity": 1}, "structure": {"cell": {"a": 4.865}, "sites": [["Pd", "4a", 0.1023, 0.1023, 0.1023], ["Al", "4a", 0.4056, 0.4056, 0.4056]], "relaxed_in": "r²SCAN", "starting_structure": "a calculated one from the Materials Project"}, "ground_state": {"method": "r²SCAN", "program": "our DFT code", "energy_above_hull_meV_per_atom": 0, "magnetic_order": "none"}, "notes_on_the_results": {"notes": ["Its phonons live so long that scattering by electrons, which is left out, may well dominate. So the conductivity may be several times too high, and fall too fast with temperature.", "The conductivity would be 5% higher without four-phonon scattering, and 1% lower in the relaxation-time approximation.", "Our own correction for the longest sound waves, which phono3py's mesh samples poorly, gives 12% of the conductivity.", "A separate calculation of its harmonic spectrum, by frozen waves, found no imaginary mode at its own wavevectors.", "The remaining notes are on the crystal's structure and ground state.", "Only estimates put some other structures of this formula higher, so one may still be lower. They rest partly on a stored DFT result in VASP's r²SCAN+rVV10, shifted by a fit to the scale of our DFT code's r²SCAN, and partly on a structure that a learned potential relaxed, and DFT didn't."]}, "run_times": {"this_property": ["Drawing of randomly displaced supercells: 2 s on 4 vCPUs (AMD EPYC).", "Our DFT code, r²SCAN single point, 112 runs: from 7 s (24 atoms, 50 k-points) to 57 s (40 atoms, 40 k-points) on 16 vCPUs, summing to 41 min.", "phono3py and FourPhonon, phonon Boltzmann transport with three-phonon scattering and randomly sampled four-phonon processes, after a fit of force constants to given forces (8 atoms, 1,331 three-phonon q-points): 70 s on 16 vCPUs (Intel Xeon).", "Together these used 11 vCPU-hours."]}}